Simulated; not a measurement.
{"formula": "CaSnO3", "space_group": "Imma", "property": "Seebeck coefficient against doping and temperature", "of": {"carriers": "holes"}, "method": {"name": "Boltzmann equation at a constant relaxation time, on r²SCAN's bands with spin–orbit coupling", "program": "The DFT code and BoltzTraP2 26.3.1", "known_error": "In our only tests with gaps over 1 eV in r²SCAN, on three oxides and TiCoSb, whose gaps reach 2.2 eV, it fell short of all 14 measured coefficients, typically by a third."}, "notes": ["BoltzTraP2 interpolated the bands from 163 k-points that symmetry leaves distinct, and misses further points near the edges by about 2 meV.", "Each mass is that of one parabolic band with as many holes and the same conductivity or Seebeck coefficient.", "The values without an axis are for grains of all orientations side by side.", "While one sign of carrier conducts, the coefficient depends on how the relaxation time changes with energy, and not on its length. The second set of values has scattering in proportion to the density of states, which in doped crystals missed measurements by more, nearly always falling short, and sometimes had the wrong sign.", "Doping only moves the Fermi level in the static crystal's bands, which is crude at 10²¹ per cm³. Phonon drag and polarons are left out, and whether the crystal can be so doped or so heated isn't calculated.", "The remaining notes are on the crystal's structure and ground state.", "The gap in r²SCAN is typically 20 to 30% too narrow, by our tests."], "caution": "Some of these results are doubtful; see the notes after them.", "structure": {"cell": {"a": 5.64, "b": 7.916, "c": 5.608}, "sites": [["Ca", "4e", 0, 0.25, 0.4782], ["Sn", "4a", 0, 0, 0], ["O", "4e", 0, 0.25, 0.8907], ["O", "8g", 0.25, 0.0618, 0.25]], "relaxed_in": "r²SCAN", "starting_structure": "a calculated one from the Open Quantum Materials Database"}, "values": {"net_doping_per_cm3": [1e+18, 1e+19, 1e+20, 1e+21], "seebeck_coefficient_microvolt_per_K": {"300 K": [640, 442, 254, 130], "600 K": [783, 585, 389, 211], "900 K": [849, 651, 453, 261]}, "seebeck_coefficient_with_scattering_by_density_of_states_microvolt_per_K": {"300 K": [558, 361, 171, 19], "600 K": [671, 473, 277, 99], "900 K": [746, 547, 350, 162]}, "seebeck_coefficient_by_axis_microvolt_per_K": {"a": {"300 K": [655, 458, 272, 146], "600 K": [804, 606, 410, 228], "900 K": [865, 667, 469, 276]}, "b": {"300 K": [668, 471, 286, 179], "600 K": [851, 653, 457, 275], "900 K": [913, 714, 517, 322]}, "c": {"300 K": [629, 432, 243, 112], "600 K": [756, 558, 362, 182], "900 K": [814, 616, 418, 226]}}, "conductivity_over_relaxation_time_1e18_per_ohm_m_s": {"300 K": [0.013, 0.13, 1.3, 10], "600 K": [0.0091, 0.091, 0.9, 8.0], "900 K": [0.0065, 0.065, 0.65, 6.1]}, "conductivity_over_relaxation_time_by_axis_1e18_per_ohm_m_s": {"a": {"300 K": [0.011, 0.11, 1.1, 10], "600 K": [0.0088, 0.088, 0.88, 8.2], "900 K": [0.0069, 0.069, 0.69, 6.6]}, "b": {"300 K": [0.0032, 0.032, 0.32, 3.3], "600 K": [0.0034, 0.034, 0.34, 3.4], "900 K": [0.0033, 0.033, 0.33, 3.3]}, "c": {"300 K": [0.026, 0.25, 2.4, 18], "600 K": [0.015, 0.15, 1.5, 12], "900 K": [0.0094, 0.094, 0.93, 8.3]}}, "fermi_level_below_the_valence_band_top_eV": {"300 K": [-0.12, -0.06, 0.0, 0.09], "600 K": [-0.33, -0.21, -0.09, 0.04], "900 K": [-0.57, -0.39, -0.21, -0.03]}, "conductivity_mass_in_electron_masses": {"300 K": [2.1, 2.1, 2.2, 2.7], "600 K": [3.1, 3.1, 3.1, 3.5], "900 K": [4.3, 4.3, 4.3, 4.6]}, "seebeck_mass_in_electron_masses": {"300 K": [3.1, 3.1, 3.3, 5.0], "600 K": [4.7, 4.7, 4.8, 5.3], "900 K": [5.2, 5.2, 5.2, 5.4]}, "highest_power_factor_over_relaxation_time_1e10_W_per_m_K2_s": {"300 K": 18, "600 K": 36, "900 K": 42}, "doping_at_that_power_factor_per_cm3": {"300 K": 1e+21, "600 K": 1e+21, "900 K": 1e+21}, "seebeck_coefficient_at_that_power_factor_microvolt_per_K": {"300 K": 130, "600 K": 211, "900 K": 261}, "gap_of_these_bands_eV": 3.04}, "ground_state": {"method": "r²SCAN", "program": "dft", "energy_above_hull_meV_per_atom": 30, "magnetic_order": "none"}, "notes_on_the_results": {"notes": ["The bands have a gap of 3.04 eV, against a gap of 3.04 eV without spin–orbit coupling.", "Within 0.3 eV of their top, the valence bands have maxima at the zone-boundary point k = (0, 1, 0) (one valley), at a point near k = (0, 0, 0.31) (2 valleys, 0.10 eV lower), at the zone-boundary point k = (0.5, 0, 0.5) (2 valleys, 0.13 eV lower) and at a point near k = (0.02, 0.38, 0) (2 valleys, 0.26 eV lower). Here k is in the reciprocal axes of the conventional cell. Valleys with a barrier of under 15 meV between them count as one.", "The highest power factor is sought among the dopings of 10¹⁷ to 10²¹ per cm³ that give the coefficient the carriers' own sign, and leave the Fermi level within 0.5 eV of the gap. At 300, 600 and 900 K it is still rising at one of those limits.", "The remaining notes are on the crystal's structure and ground state.", "The crystal lies 30 meV per atom above another structure of this formula, a measured one (COD 9015404) in space group Pnma."]}, "run_times": {"this_property": ["r²SCAN+SOC single point with band energies, 3 runs (10 atoms, 4×4×4 k-mesh): from 6 s (bands at 29 k-points) to 16 s (bands at 116 k-points) on 16 vCPUs, summing to 29 s.", "BoltzTraP2, band interpolation and Boltzmann transport (10 atoms, 10 bands, 163 irreducible k-points): 6 s on 4 vCPUs (Intel Xeon).", "BoltzTraP2, band interpolation and search for valleys (10 atoms, 10 bands, 163 irreducible k-points): 2 s on 4 vCPUs (Intel Xeon).", "Together these used 8.3 vCPU-minutes."]}}